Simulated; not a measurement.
{"formula": "C2H8Mn2N2Se2", "space_group": "Pbca", "property": "Bader charges", "method": {"name": "r²SCAN+rVV10, with Bader's analysis of the density", "program": "our DFT code", "known_error": "In our tests on over 100 crystals, our DFT code's and VASP's mean charges of an element differed by 0.01 e in the median, and by about 0.3 e at most, in perchlorates, where our DFT code's match a calculation with all the electrons."}, "notes": ["Sites are numbered by element in the order of the structure's list, and are given only where an element's atoms differ by 0.05 e or more.", "A Bader charge is not an oxidation state: in a salt it's usually smaller, and in an alloy it also counts how the atoms share the space.", "Our own script averages the atoms' charges, and gives any maximum of the density on a bond between two like atoms of a non-metal or metalloid to those atoms.", "The remaining notes are on the crystal's structure and ground state.", "A non-collinear magnetic order, of which none was calculated, may be lower.", "Without a U, the gap in r²SCAN+rVV10 of a compound with moments on an open d shell can be several times too narrow.", "r²SCAN+rVV10 can choose the wrong magnetic order, or give one to a crystal that really has none."], "values": {"mean_charges_e": {"N": -1.19, "H": 0.21, "Mn": 1.16, "C": 0.34, "Se": -1.16}, "charges_of_unlike_sites_e": {"H1": 0.4, "H2": 0.03, "H3": 0.41, "H4": 0.02}, "mean_basin_volumes_Å3": {"N": 13.5, "H": 5.7, "Mn": 14.5, "C": 7.9, "Se": 36.2}}, "structure": {"cell": {"a": 6.566, "b": 17.545, "c": 6.613}, "sites": [["N", "8c", 0.0159, 0.1071, 0.038], ["H", "8c", 0.0449, 0.1093, 0.1899], ["H", "8c", 0.0433, 0.0339, 0.7907], ["H", "8c", 0.1374, 0.617, 0.4765], ["H", "8c", 0.2267, 0.0201, 0.9823], ["Mn", "8c", 0.1572, 0.2031, 0.8866], ["C", "8c", 0.065, 0.0316, 0.9548], ["Se", "8c", 0.0275, 0.1747, 0.5381]], "relaxed_in": "r²SCAN+rVV10", "starting_structure": "a measured one from the Crystallography Open Database"}, "ground_state": {"method": "r²SCAN+rVV10", "program": "our DFT code", "energy_above_hull_meV_per_atom": 59, "magnetic_order": "antiferromagnetic"}, "run_times": {"this_property": ["Our DFT code, r²SCAN+rVV10 single point with Bader charges (64 atoms, 60 k-points, spin-polarised): 2.5 min on 16 vCPUs (AMD EPYC)."]}}